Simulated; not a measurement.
{"formula": "CrRh3", "space_group": "Pm-3m", "property": "pair of antisites", "of": {"defect": "Cr and Rh on each other's sites", "charge": 0}, "method": {"name": "r²SCAN supercell, relaxed in a fixed cell", "program": "dft", "known_error": "It wasn't checked against measurement; in seven tests a larger cell changed it by up to 0.34 eV, and may change it by more where the two atoms aren't neighbours or leave their sites."}, "notes": ["Those differ slightly, which adds to the error of any difference between the runs, and can by itself fail a check.", "Two nearby atoms of unlike elements, from among Cr and Rh, were exchanged in an antiferromagnetic supercell of 48 atoms that repeats every 9.3 Å, and all atoms were relaxed in the fixed cell.", "The remaining notes are on the crystal's structure and ground state.", "r²SCAN can give a metal moments that are too large, or that the real one lacks, and can choose the wrong order."], "structure": {"cell": {"a": 3.784}, "sites": [["Cr", "1a", 0, 0, 0], ["Rh", "3c", 0, 0.5, 0.5]], "relaxed_in": "r²SCAN", "starting_structure": "a calculated one from the Materials Project"}, "values": {"energy_to_exchange_two_nearby_atoms_eV": 0.75}, "ground_state": {"method": "r²SCAN", "program": "dft", "energy_above_hull_meV_per_atom": 0, "magnetic_order": "antiferromagnetic"}, "notes_on_the_results": {"notes": ["The pair is Cr–Rh (2.68 Å), whose exchange takes 0.75 eV.", "The mean distance to the atoms that were nearest to each site goes from 2.68 to 2.68 Å with Rh on Cr's site (11 Rh and 1 Cr) and from 2.68 to 2.67 Å with Cr on Rh's site (9 Rh and 3 Cr, which end at 2.59 to 2.78 Å).", "The exchanged atoms' moments: Rh +0.4 μB, against +0.0 on its own site; Cr −2.6 μB, against −2.8 on its own site. Each is counted in a sphere whose size follows the atom's shortest bond, so part of a change can come from that. It has a net moment of 1.28 μB.", "A learned potential (PET-OMat) gave DFT its first guess, and found no other low minimum by pushing the atoms around this pair, leaving aside any in which it goes back.", "The remaining notes are on the crystal's structure and ground state.", "An estimate puts this formula's other structure higher. It rests on a stored DFT result in the DFT code's r²SCAN."]}, "run_times": {"this_property": ["The learned potential PET-OMat, relaxations of a supercell with an antisite pair (48 atoms, 1 defect position): 20 s on 16 vCPUs (AMD EPYC).", "r²SCAN relaxation in a fixed cell, 2 runs (48 atoms, 3×3×3 k-mesh, spin-polarised): 2.2 min (4 steps) and 2.6 min (5 steps) on 16 vCPUs (AMD EPYC).", "r²SCAN single point (48 atoms, 3×3×3 k-mesh, spin-polarised): 4.5 min on 16 vCPUs (AMD EPYC).", "r²SCAN single point, 3 runs (spin-polarised): from 81 s (8 atoms, 1,440 k-points) to 1.8 min (48 atoms, 3×3×3 k-mesh) on 16 vCPUs (AMD EPYC), summing to 4.8 min.", "r²SCAN single point (8 atoms, 162 k-points, spin-polarised): 12 s on 4 vCPUs (AMD EPYC).", "r²SCAN single point (48 atoms, 240 k-points, spin-polarised): 6.3 min on 32 vCPUs (AMD EPYC).", "Together these used 7.2 vCPU-hours.", "Its runs, timed or not, include those on the perfect crystal."]}}